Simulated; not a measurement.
{"series": "the dangling bond left at site 111 in a stack of SiO₂ on Si(001) (model 3), and in stacks of the same bonding, by the channel's share of Ge", "what_changes": "the channel's share of Ge", "about": "These values are gathered from the members' own records, and the series may have further members that aren't given here. A pair of members is compared in the methods that have both. The methods disagree on it if two put it in opposite orders, each by more than any stated margin, and it's otherwise too close to tell if one is within that margin. Signs are counted likewise. A percentage is null where the mean size is within the margin. Agreement between methods doesn't show that they're right.", "quantities": [{"quantity": "the level +1/0, in eV over the valence edge that each member names", "methods_and_checks": [{"for": ["0%: a dangling bond on Si, backed by two Si and one O, 0.8 Å into the Si from interface 2, Si(001) under SiO₂ (at H111), from the valence edge of Si"], "about": "Plane-wave PAW DFT, with waves that fade out about a cutoff of 510 eV and end at 561, the one k-point (¼, ¼, ¼) and 0.01 eV of Gaussian smearing. The meta-GGA r²SCAN and the screened hybrid HSE06 each relaxed all the atoms, at a fixed lattice. Each cell is a periodic stack of 200 to 350 atoms or so, and a charge's images are corrected for in a model of layered dielectrics. Each charge has the lowest form that a search found near that site with the charge kept at the defect. Where a level lies outside the stack's gap, one of its charges is only metastable, and may lie several eV over a form that gives its carrier to the bands. A layer's band edges are calculated apart, in the same functional on a k-mesh, and lined up by the potential at its inner atoms. They are the bulk material's, and lack a thin layer's confinement, though a monolayer's are those of the lone sheet. A crystal's have r²SCAN's shift from spin–orbit coupling, which nothing else has, and a glass's lie in the tails of its bands. Against 10 measured levels of dangling bonds at Si and SiC under SiO₂, HSE06 was 0.58 eV off on average (28% of the gap). That failed our check, as it did no better between like cases than predicting no change. On Si its +1/0 levels were on average 0.31 eV too low (28%), and its 0/−1 levels 0.13 eV too high (12%). On SiC those of a C adatom over a second-layer C, which may not be the measured centre, were 2.01 eV too high (62%). Against 46 measured levels of main-group defects in bulk crystals, placed in the middle of such stacks' channels, HSE06 gave a value for 43, and was 0.13 eV off on average (7% of the gap). That missed our marks, but beat predicting no change between like cases. Against 24 measured levels of transition metals placed likewise, HSE06 was 0.18 eV off on average (13% of the gap). That passed our check. Against 9 measured levels in insulators, which are less surely assigned, HSE06 gave a value for 7, and was 0.54 eV off on average (8% of the insulator's calculated gap), mostly too low. That missed our marks, but beat predicting no change between like cases. Against 36 measured valence offsets at insulators, HSE06 was 0.73 eV off on average (36% of their size), mostly too low. That missed our marks, but beat predicting no change between like cases. HSE06's isotropic hyperfine couplings were a median of 22% from 9 measured ones. That missed our marks, but beat predicting no change between like cases. On SiO₂ on Si(001) (model 3): The disorder of so small a cell leaves a built-in field of about 0.5 V/nm in the film, in HSE06, which shifts its levels with depth."}, {"for": ["25%: a dangling bond on Si, backed by two Si and one O, 0.8 Å into the Si₀.₇₅Ge₀.₂₅ from interface 2, strained Si₀.₇₅Ge₀.₂₅(001) under SiO₂ (at H111), from the valence edge of Si₀.₇₅Ge₀.₂₅"], "about": "Plane-wave PAW DFT, with waves that fade out about a cutoff of 510 eV and end at 561, the one k-point (¼, ¼, ¼) and 0.01 eV of Gaussian smearing. The meta-GGA r²SCAN and the screened hybrid HSE06 each relaxed all the atoms, at a fixed lattice. Each cell is a periodic stack of 200 to 350 atoms or so, and a charge's images are corrected for in a model of layered dielectrics. Each charge has the lowest form that a search found near that site with the charge kept at the defect. Where a level lies outside the stack's gap, one of its charges is only metastable, and may lie several eV over a form that gives its carrier to the bands. A layer's band edges are calculated apart, in the same functional on a k-mesh, and lined up by the potential at its inner atoms. They are the bulk material's, and lack a thin layer's confinement, though a monolayer's are those of the lone sheet. A crystal's have r²SCAN's shift from spin–orbit coupling, which nothing else has, and a glass's lie in the tails of its bands. Against 10 measured levels of dangling bonds at Si and SiC under SiO₂, HSE06 was 0.58 eV off on average (28% of the gap). That failed our check, as it did no better between like cases than predicting no change. On Si its +1/0 levels were on average 0.31 eV too low (28%), and its 0/−1 levels 0.13 eV too high (12%). On SiC those of a C adatom over a second-layer C, which may not be the measured centre, were 2.01 eV too high (62%). Against 46 measured levels of main-group defects in bulk crystals, placed in the middle of such stacks' channels, HSE06 gave a value for 43, and was 0.13 eV off on average (7% of the gap). That missed our marks, but beat predicting no change between like cases. Against 24 measured levels of transition metals placed likewise, HSE06 was 0.18 eV off on average (13% of the gap). That passed our check. Against 9 measured levels in insulators, which are less surely assigned, HSE06 gave a value for 7, and was 0.54 eV off on average (8% of the insulator's calculated gap), mostly too low. That missed our marks, but beat predicting no change between like cases. Against 36 measured valence offsets at insulators, HSE06 was 0.73 eV off on average (36% of their size), mostly too low. That missed our marks, but beat predicting no change between like cases. HSE06's isotropic hyperfine couplings were a median of 22% from 9 measured ones. That missed our marks, but beat predicting no change between like cases. On SiO₂ on strained Si₀.₇₅Ge₀.₂₅(001): The disorder of so small a cell leaves a built-in field of about 0.5 V/nm in the film, in HSE06, which shifts its levels with depth. The alloy's order has two planes of pure Si and two of half Ge in turn, which a trend with depth will follow. The three planes beside interface 2 have no Ge."}, {"for": ["50%: a dangling bond on Si, backed by one Ge, one O and one Si, 0.7 Å into the Si₀.₅Ge₀.₅ from interface 2, strained Si₀.₅Ge₀.₅(001) under SiO₂ (at H111), from the valence edge of Si₀.₅Ge₀.₅"], "about": "Plane-wave PAW DFT, with waves that fade out about a cutoff of 510 eV and end at 561, the one k-point (¼, ¼, ¼) and 0.01 eV of Gaussian smearing. The meta-GGA r²SCAN and the screened hybrid HSE06 each relaxed all the atoms, at a fixed lattice. Each cell is a periodic stack of 200 to 350 atoms or so, and a charge's images are corrected for in a model of layered dielectrics. Each charge has the lowest form that a search found near that site with the charge kept at the defect. Where a level lies outside the stack's gap, one of its charges is only metastable, and may lie several eV over a form that gives its carrier to the bands. A layer's band edges are calculated apart, in the same functional on a k-mesh, and lined up by the potential at its inner atoms. They are the bulk material's, and lack a thin layer's confinement, though a monolayer's are those of the lone sheet. A crystal's have r²SCAN's shift from spin–orbit coupling, which nothing else has, and a glass's lie in the tails of its bands. Against 10 measured levels of dangling bonds at Si and SiC under SiO₂, HSE06 was 0.58 eV off on average (28% of the gap). That failed our check, as it did no better between like cases than predicting no change. On Si its +1/0 levels were on average 0.31 eV too low (28%), and its 0/−1 levels 0.13 eV too high (12%). On SiC those of a C adatom over a second-layer C, which may not be the measured centre, were 2.01 eV too high (62%). Against 46 measured levels of main-group defects in bulk crystals, placed in the middle of such stacks' channels, HSE06 gave a value for 43, and was 0.13 eV off on average (7% of the gap). That missed our marks, but beat predicting no change between like cases. Against 24 measured levels of transition metals placed likewise, HSE06 was 0.18 eV off on average (13% of the gap). That passed our check. Against 9 measured levels in insulators, which are less surely assigned, HSE06 gave a value for 7, and was 0.54 eV off on average (8% of the insulator's calculated gap), mostly too low. That missed our marks, but beat predicting no change between like cases. Against 36 measured valence offsets at insulators, HSE06 was 0.73 eV off on average (36% of their size), mostly too low. That missed our marks, but beat predicting no change between like cases. HSE06's isotropic hyperfine couplings were a median of 22% from 9 measured ones. That missed our marks, but beat predicting no change between like cases. On SiO₂ on strained Si₀.₅Ge₀.₅(001): The disorder of so small a cell leaves a built-in field of about 0.5 V/nm in the film, in HSE06, which shifts its levels with depth."}], "members": [{"member": "0%: a dangling bond on Si, backed by two Si and one O, 0.8 Å into the Si from interface 2, Si(001) under SiO₂ (at H111), from the valence edge of Si", "HSE06": 0.55, "HISS": 0.68, "TASK": 0.33, "r²SCAN": 0.28}, {"member": "25%: a dangling bond on Si, backed by two Si and one O, 0.8 Å into the Si₀.₇₅Ge₀.₂₅ from interface 2, strained Si₀.₇₅Ge₀.₂₅(001) under SiO₂ (at H111), from the valence edge of Si₀.₇₅Ge₀.₂₅", "HSE06": 0.31, "HISS": 0.42, "TASK": 0.11, "r²SCAN": 0.06}, {"member": "50%: a dangling bond on Si, backed by one Ge, one O and one Si, 0.7 Å into the Si₀.₅Ge₀.₅ from interface 2, strained Si₀.₅Ge₀.₅(001) under SiO₂ (at H111), from the valence edge of Si₀.₅Ge₀.₅", "HSE06": 0.11, "HISS": 0.21, "TASK": -0.09, "r²SCAN": -0.12}], "agreement": {"margin": 0.05, "HISS against HSE06": {"on_each_member's_sign": {"agree": 3, "disagree": 0}, "on_each_pair's_order": {"agree": 3, "disagree": 0}, "mean_difference": 0.113, "mean_absolute_difference_as_percent_of_the_mean_size": 35.1, "mean_absolute_difference_in_changes_between_members_as_percent_of_their_mean_size": 6.8}, "TASK against HSE06": {"on_each_member's_sign": {"agree": 2, "disagree": 1}, "on_each_pair's_order": {"agree": 3, "disagree": 0}, "mean_difference": -0.207, "mean_absolute_difference_as_percent_of_the_mean_size": 63.9, "mean_absolute_difference_in_changes_between_members_as_percent_of_their_mean_size": 4.5}, "r²SCAN against HSE06": {"on_each_member's_sign": {"agree": 2, "disagree": 1}, "on_each_pair's_order": {"agree": 3, "disagree": 0}, "mean_difference": -0.25, "mean_absolute_difference_as_percent_of_the_mean_size": 77.3, "mean_absolute_difference_in_changes_between_members_as_percent_of_their_mean_size": 9.1}}}, {"quantity": "the level 0/−1, in eV over the valence edge that each member names", "methods_and_checks": [{"for": ["0%: a dangling bond on Si, backed by two Si and one O, 0.8 Å into the Si from interface 2, Si(001) under SiO₂ (at H111), from the valence edge of Si"], "about": "Plane-wave PAW DFT, with waves that fade out about a cutoff of 510 eV and end at 561, the one k-point (¼, ¼, ¼) and 0.01 eV of Gaussian smearing. The meta-GGA r²SCAN and the screened hybrid HSE06 each relaxed all the atoms, at a fixed lattice. Each cell is a periodic stack of 200 to 350 atoms or so, and a charge's images are corrected for in a model of layered dielectrics. Each charge has the lowest form that a search found near that site with the charge kept at the defect. Where a level lies outside the stack's gap, one of its charges is only metastable, and may lie several eV over a form that gives its carrier to the bands. A layer's band edges are calculated apart, in the same functional on a k-mesh, and lined up by the potential at its inner atoms. They are the bulk material's, and lack a thin layer's confinement, though a monolayer's are those of the lone sheet. A crystal's have r²SCAN's shift from spin–orbit coupling, which nothing else has, and a glass's lie in the tails of its bands. Against 10 measured levels of dangling bonds at Si and SiC under SiO₂, HSE06 was 0.58 eV off on average (28% of the gap). That failed our check, as it did no better between like cases than predicting no change. On Si its +1/0 levels were on average 0.31 eV too low (28%), and its 0/−1 levels 0.13 eV too high (12%). On SiC those of a C adatom over a second-layer C, which may not be the measured centre, were 2.01 eV too high (62%). Against 46 measured levels of main-group defects in bulk crystals, placed in the middle of such stacks' channels, HSE06 gave a value for 43, and was 0.13 eV off on average (7% of the gap). That missed our marks, but beat predicting no change between like cases. Against 24 measured levels of transition metals placed likewise, HSE06 was 0.18 eV off on average (13% of the gap). That passed our check. Against 9 measured levels in insulators, which are less surely assigned, HSE06 gave a value for 7, and was 0.54 eV off on average (8% of the insulator's calculated gap), mostly too low. That missed our marks, but beat predicting no change between like cases. Against 36 measured valence offsets at insulators, HSE06 was 0.73 eV off on average (36% of their size), mostly too low. That missed our marks, but beat predicting no change between like cases. HSE06's isotropic hyperfine couplings were a median of 22% from 9 measured ones. That missed our marks, but beat predicting no change between like cases. On SiO₂ on Si(001) (model 3): The disorder of so small a cell leaves a built-in field of about 0.5 V/nm in the film, in HSE06, which shifts its levels with depth."}, {"for": ["25%: a dangling bond on Si, backed by two Si and one O, 0.8 Å into the Si₀.₇₅Ge₀.₂₅ from interface 2, strained Si₀.₇₅Ge₀.₂₅(001) under SiO₂ (at H111), from the valence edge of Si₀.₇₅Ge₀.₂₅"], "about": "Plane-wave PAW DFT, with waves that fade out about a cutoff of 510 eV and end at 561, the one k-point (¼, ¼, ¼) and 0.01 eV of Gaussian smearing. The meta-GGA r²SCAN and the screened hybrid HSE06 each relaxed all the atoms, at a fixed lattice. Each cell is a periodic stack of 200 to 350 atoms or so, and a charge's images are corrected for in a model of layered dielectrics. Each charge has the lowest form that a search found near that site with the charge kept at the defect. Where a level lies outside the stack's gap, one of its charges is only metastable, and may lie several eV over a form that gives its carrier to the bands. A layer's band edges are calculated apart, in the same functional on a k-mesh, and lined up by the potential at its inner atoms. They are the bulk material's, and lack a thin layer's confinement, though a monolayer's are those of the lone sheet. A crystal's have r²SCAN's shift from spin–orbit coupling, which nothing else has, and a glass's lie in the tails of its bands. Against 10 measured levels of dangling bonds at Si and SiC under SiO₂, HSE06 was 0.58 eV off on average (28% of the gap). That failed our check, as it did no better between like cases than predicting no change. On Si its +1/0 levels were on average 0.31 eV too low (28%), and its 0/−1 levels 0.13 eV too high (12%). On SiC those of a C adatom over a second-layer C, which may not be the measured centre, were 2.01 eV too high (62%). Against 46 measured levels of main-group defects in bulk crystals, placed in the middle of such stacks' channels, HSE06 gave a value for 43, and was 0.13 eV off on average (7% of the gap). That missed our marks, but beat predicting no change between like cases. Against 24 measured levels of transition metals placed likewise, HSE06 was 0.18 eV off on average (13% of the gap). That passed our check. Against 9 measured levels in insulators, which are less surely assigned, HSE06 gave a value for 7, and was 0.54 eV off on average (8% of the insulator's calculated gap), mostly too low. That missed our marks, but beat predicting no change between like cases. Against 36 measured valence offsets at insulators, HSE06 was 0.73 eV off on average (36% of their size), mostly too low. That missed our marks, but beat predicting no change between like cases. HSE06's isotropic hyperfine couplings were a median of 22% from 9 measured ones. That missed our marks, but beat predicting no change between like cases. On SiO₂ on strained Si₀.₇₅Ge₀.₂₅(001): The disorder of so small a cell leaves a built-in field of about 0.5 V/nm in the film, in HSE06, which shifts its levels with depth. The alloy's order has two planes of pure Si and two of half Ge in turn, which a trend with depth will follow. The three planes beside interface 2 have no Ge."}, {"for": ["50%: a dangling bond on Si, backed by one Ge, one O and one Si, 0.7 Å into the Si₀.₅Ge₀.₅ from interface 2, strained Si₀.₅Ge₀.₅(001) under SiO₂ (at H111), from the valence edge of Si₀.₅Ge₀.₅"], "about": "Plane-wave PAW DFT, with waves that fade out about a cutoff of 510 eV and end at 561, the one k-point (¼, ¼, ¼) and 0.01 eV of Gaussian smearing. The meta-GGA r²SCAN and the screened hybrid HSE06 each relaxed all the atoms, at a fixed lattice. Each cell is a periodic stack of 200 to 350 atoms or so, and a charge's images are corrected for in a model of layered dielectrics. Each charge has the lowest form that a search found near that site with the charge kept at the defect. Where a level lies outside the stack's gap, one of its charges is only metastable, and may lie several eV over a form that gives its carrier to the bands. A layer's band edges are calculated apart, in the same functional on a k-mesh, and lined up by the potential at its inner atoms. They are the bulk material's, and lack a thin layer's confinement, though a monolayer's are those of the lone sheet. A crystal's have r²SCAN's shift from spin–orbit coupling, which nothing else has, and a glass's lie in the tails of its bands. Against 10 measured levels of dangling bonds at Si and SiC under SiO₂, HSE06 was 0.58 eV off on average (28% of the gap). That failed our check, as it did no better between like cases than predicting no change. On Si its +1/0 levels were on average 0.31 eV too low (28%), and its 0/−1 levels 0.13 eV too high (12%). On SiC those of a C adatom over a second-layer C, which may not be the measured centre, were 2.01 eV too high (62%). Against 46 measured levels of main-group defects in bulk crystals, placed in the middle of such stacks' channels, HSE06 gave a value for 43, and was 0.13 eV off on average (7% of the gap). That missed our marks, but beat predicting no change between like cases. Against 24 measured levels of transition metals placed likewise, HSE06 was 0.18 eV off on average (13% of the gap). That passed our check. Against 9 measured levels in insulators, which are less surely assigned, HSE06 gave a value for 7, and was 0.54 eV off on average (8% of the insulator's calculated gap), mostly too low. That missed our marks, but beat predicting no change between like cases. Against 36 measured valence offsets at insulators, HSE06 was 0.73 eV off on average (36% of their size), mostly too low. That missed our marks, but beat predicting no change between like cases. HSE06's isotropic hyperfine couplings were a median of 22% from 9 measured ones. That missed our marks, but beat predicting no change between like cases. On SiO₂ on strained Si₀.₅Ge₀.₅(001): The disorder of so small a cell leaves a built-in field of about 0.5 V/nm in the film, in HSE06, which shifts its levels with depth."}], "members": [{"member": "0%: a dangling bond on Si, backed by two Si and one O, 0.8 Å into the Si from interface 2, Si(001) under SiO₂ (at H111), from the valence edge of Si", "HSE06": 1.3, "HISS": 1.72, "TASK": 1.26, "r²SCAN": 1.11}, {"member": "25%: a dangling bond on Si, backed by two Si and one O, 0.8 Å into the Si₀.₇₅Ge₀.₂₅ from interface 2, strained Si₀.₇₅Ge₀.₂₅(001) under SiO₂ (at H111), from the valence edge of Si₀.₇₅Ge₀.₂₅", "HSE06": 1.05, "HISS": 1.46, "TASK": 1.04, "r²SCAN": 0.9}, {"member": "50%: a dangling bond on Si, backed by one Ge, one O and one Si, 0.7 Å into the Si₀.₅Ge₀.₅ from interface 2, strained Si₀.₅Ge₀.₅(001) under SiO₂ (at H111), from the valence edge of Si₀.₅Ge₀.₅", "HSE06": 0.86, "HISS": 1.21, "TASK": 0.89, "r²SCAN": 0.64}], "agreement": {"margin": 0.05, "HISS against HSE06": {"on_each_member's_sign": {"agree": 3, "disagree": 0}, "on_each_pair's_order": {"agree": 3, "disagree": 0}, "mean_difference": 0.393, "mean_absolute_difference_as_percent_of_the_mean_size": 36.8, "mean_absolute_difference_in_changes_between_members_as_percent_of_their_mean_size": 15.9}, "TASK against HSE06": {"on_each_member's_sign": {"agree": 3, "disagree": 0}, "on_each_pair's_order": {"agree": 3, "disagree": 0}, "mean_difference": -0.00667, "mean_absolute_difference_as_percent_of_the_mean_size": 2.5, "mean_absolute_difference_in_changes_between_members_as_percent_of_their_mean_size": 15.9}, "r²SCAN against HSE06": {"on_each_member's_sign": {"agree": 3, "disagree": 0}, "on_each_pair's_order": {"agree": 3, "disagree": 0}, "mean_difference": -0.187, "mean_absolute_difference_as_percent_of_the_mean_size": 17.4, "mean_absolute_difference_in_changes_between_members_as_percent_of_their_mean_size": 15.9}}}, {"quantity": "the formation energy of charge +1, in eV, from the site with its H, with atoms exchanged with their elements and the Fermi level at the valence edge that each member names", "methods_and_checks": [{"for": ["0%: a dangling bond on Si, backed by two Si and one O, 0.8 Å into the Si from interface 2, Si(001) under SiO₂ (at H111), from the valence edge of Si"], "about": "Plane-wave PAW DFT, with waves that fade out about a cutoff of 510 eV and end at 561, the one k-point (¼, ¼, ¼) and 0.01 eV of Gaussian smearing. The meta-GGA r²SCAN and the screened hybrid HSE06 each relaxed all the atoms, at a fixed lattice. Each cell is a periodic stack of 200 to 350 atoms or so, and a charge's images are corrected for in a model of layered dielectrics. Each charge has the lowest form that a search found near that site with the charge kept at the defect. Where a level lies outside the stack's gap, one of its charges is only metastable, and may lie several eV over a form that gives its carrier to the bands. A layer's band edges are calculated apart, in the same functional on a k-mesh, and lined up by the potential at its inner atoms. They are the bulk material's, and lack a thin layer's confinement, though a monolayer's are those of the lone sheet. A crystal's have r²SCAN's shift from spin–orbit coupling, which nothing else has, and a glass's lie in the tails of its bands. Against 10 measured levels of dangling bonds at Si and SiC under SiO₂, HSE06 was 0.58 eV off on average (28% of the gap). That failed our check, as it did no better between like cases than predicting no change. On Si its +1/0 levels were on average 0.31 eV too low (28%), and its 0/−1 levels 0.13 eV too high (12%). On SiC those of a C adatom over a second-layer C, which may not be the measured centre, were 2.01 eV too high (62%). Against 46 measured levels of main-group defects in bulk crystals, placed in the middle of such stacks' channels, HSE06 gave a value for 43, and was 0.13 eV off on average (7% of the gap). That missed our marks, but beat predicting no change between like cases. Against 24 measured levels of transition metals placed likewise, HSE06 was 0.18 eV off on average (13% of the gap). That passed our check. Against 9 measured levels in insulators, which are less surely assigned, HSE06 gave a value for 7, and was 0.54 eV off on average (8% of the insulator's calculated gap), mostly too low. That missed our marks, but beat predicting no change between like cases. Against 36 measured valence offsets at insulators, HSE06 was 0.73 eV off on average (36% of their size), mostly too low. That missed our marks, but beat predicting no change between like cases. HSE06's isotropic hyperfine couplings were a median of 22% from 9 measured ones. That missed our marks, but beat predicting no change between like cases. On SiO₂ on Si(001) (model 3): The disorder of so small a cell leaves a built-in field of about 0.5 V/nm in the film, in HSE06, which shifts its levels with depth."}, {"for": ["25%: a dangling bond on Si, backed by two Si and one O, 0.8 Å into the Si₀.₇₅Ge₀.₂₅ from interface 2, strained Si₀.₇₅Ge₀.₂₅(001) under SiO₂ (at H111), from the valence edge of Si₀.₇₅Ge₀.₂₅"], "about": "Plane-wave PAW DFT, with waves that fade out about a cutoff of 510 eV and end at 561, the one k-point (¼, ¼, ¼) and 0.01 eV of Gaussian smearing. The meta-GGA r²SCAN and the screened hybrid HSE06 each relaxed all the atoms, at a fixed lattice. Each cell is a periodic stack of 200 to 350 atoms or so, and a charge's images are corrected for in a model of layered dielectrics. Each charge has the lowest form that a search found near that site with the charge kept at the defect. Where a level lies outside the stack's gap, one of its charges is only metastable, and may lie several eV over a form that gives its carrier to the bands. A layer's band edges are calculated apart, in the same functional on a k-mesh, and lined up by the potential at its inner atoms. They are the bulk material's, and lack a thin layer's confinement, though a monolayer's are those of the lone sheet. A crystal's have r²SCAN's shift from spin–orbit coupling, which nothing else has, and a glass's lie in the tails of its bands. Against 10 measured levels of dangling bonds at Si and SiC under SiO₂, HSE06 was 0.58 eV off on average (28% of the gap). That failed our check, as it did no better between like cases than predicting no change. On Si its +1/0 levels were on average 0.31 eV too low (28%), and its 0/−1 levels 0.13 eV too high (12%). On SiC those of a C adatom over a second-layer C, which may not be the measured centre, were 2.01 eV too high (62%). Against 46 measured levels of main-group defects in bulk crystals, placed in the middle of such stacks' channels, HSE06 gave a value for 43, and was 0.13 eV off on average (7% of the gap). That missed our marks, but beat predicting no change between like cases. Against 24 measured levels of transition metals placed likewise, HSE06 was 0.18 eV off on average (13% of the gap). That passed our check. Against 9 measured levels in insulators, which are less surely assigned, HSE06 gave a value for 7, and was 0.54 eV off on average (8% of the insulator's calculated gap), mostly too low. That missed our marks, but beat predicting no change between like cases. Against 36 measured valence offsets at insulators, HSE06 was 0.73 eV off on average (36% of their size), mostly too low. That missed our marks, but beat predicting no change between like cases. HSE06's isotropic hyperfine couplings were a median of 22% from 9 measured ones. That missed our marks, but beat predicting no change between like cases. On SiO₂ on strained Si₀.₇₅Ge₀.₂₅(001): The disorder of so small a cell leaves a built-in field of about 0.5 V/nm in the film, in HSE06, which shifts its levels with depth. The alloy's order has two planes of pure Si and two of half Ge in turn, which a trend with depth will follow. The three planes beside interface 2 have no Ge."}, {"for": ["50%: a dangling bond on Si, backed by one Ge, one O and one Si, 0.7 Å into the Si₀.₅Ge₀.₅ from interface 2, strained Si₀.₅Ge₀.₅(001) under SiO₂ (at H111), from the valence edge of Si₀.₅Ge₀.₅"], "about": "Plane-wave PAW DFT, with waves that fade out about a cutoff of 510 eV and end at 561, the one k-point (¼, ¼, ¼) and 0.01 eV of Gaussian smearing. The meta-GGA r²SCAN and the screened hybrid HSE06 each relaxed all the atoms, at a fixed lattice. Each cell is a periodic stack of 200 to 350 atoms or so, and a charge's images are corrected for in a model of layered dielectrics. Each charge has the lowest form that a search found near that site with the charge kept at the defect. Where a level lies outside the stack's gap, one of its charges is only metastable, and may lie several eV over a form that gives its carrier to the bands. A layer's band edges are calculated apart, in the same functional on a k-mesh, and lined up by the potential at its inner atoms. They are the bulk material's, and lack a thin layer's confinement, though a monolayer's are those of the lone sheet. A crystal's have r²SCAN's shift from spin–orbit coupling, which nothing else has, and a glass's lie in the tails of its bands. Against 10 measured levels of dangling bonds at Si and SiC under SiO₂, HSE06 was 0.58 eV off on average (28% of the gap). That failed our check, as it did no better between like cases than predicting no change. On Si its +1/0 levels were on average 0.31 eV too low (28%), and its 0/−1 levels 0.13 eV too high (12%). On SiC those of a C adatom over a second-layer C, which may not be the measured centre, were 2.01 eV too high (62%). Against 46 measured levels of main-group defects in bulk crystals, placed in the middle of such stacks' channels, HSE06 gave a value for 43, and was 0.13 eV off on average (7% of the gap). That missed our marks, but beat predicting no change between like cases. Against 24 measured levels of transition metals placed likewise, HSE06 was 0.18 eV off on average (13% of the gap). That passed our check. Against 9 measured levels in insulators, which are less surely assigned, HSE06 gave a value for 7, and was 0.54 eV off on average (8% of the insulator's calculated gap), mostly too low. That missed our marks, but beat predicting no change between like cases. Against 36 measured valence offsets at insulators, HSE06 was 0.73 eV off on average (36% of their size), mostly too low. That missed our marks, but beat predicting no change between like cases. HSE06's isotropic hyperfine couplings were a median of 22% from 9 measured ones. That missed our marks, but beat predicting no change between like cases. On SiO₂ on strained Si₀.₅Ge₀.₅(001): The disorder of so small a cell leaves a built-in field of about 0.5 V/nm in the film, in HSE06, which shifts its levels with depth."}], "members": [{"member": "0%: a dangling bond on Si, backed by two Si and one O, 0.8 Å into the Si from interface 2, Si(001) under SiO₂ (at H111), from the valence edge of Si", "HSE06": 0.52, "HISS": 0.45, "r²SCAN": 0.75}, {"member": "25%: a dangling bond on Si, backed by two Si and one O, 0.8 Å into the Si₀.₇₅Ge₀.₂₅ from interface 2, strained Si₀.₇₅Ge₀.₂₅(001) under SiO₂ (at H111), from the valence edge of Si₀.₇₅Ge₀.₂₅", "HSE06": 0.75, "HISS": 0.71, "r²SCAN": 0.97}, {"member": "50%: a dangling bond on Si, backed by one Ge, one O and one Si, 0.7 Å into the Si₀.₅Ge₀.₅ from interface 2, strained Si₀.₅Ge₀.₅(001) under SiO₂ (at H111), from the valence edge of Si₀.₅Ge₀.₅", "HSE06": 0.94, "HISS": 0.92, "r²SCAN": 1.14}], "agreement": {"margin": 0.05, "all methods": {"on_each_member's_sign": {"agree": 3, "disagree": 0}, "on_each_pair's_order": {"agree": 3, "disagree": 0}}, "HISS against HSE06": {"on_each_member's_sign": {"agree": 3, "disagree": 0}, "on_each_pair's_order": {"agree": 3, "disagree": 0}, "mean_difference": -0.0433, "mean_absolute_difference_as_percent_of_the_mean_size": 5.9, "mean_absolute_difference_in_changes_between_members_as_percent_of_their_mean_size": 11.9}, "r²SCAN against HSE06": {"on_each_member's_sign": {"agree": 3, "disagree": 0}, "on_each_pair's_order": {"agree": 3, "disagree": 0}, "mean_difference": 0.217, "mean_absolute_difference_as_percent_of_the_mean_size": 29.4, "mean_absolute_difference_in_changes_between_members_as_percent_of_their_mean_size": 7.1}}}, {"quantity": "the formation energy of charge 0, in eV, from the site with its H, with atoms exchanged with their elements", "methods_and_checks": [{"for": ["0%: a dangling bond on Si, backed by two Si and one O, 0.8 Å into the Si from interface 2, Si(001) under SiO₂ (at H111), from the valence edge of Si"], "about": "Plane-wave PAW DFT, with waves that fade out about a cutoff of 510 eV and end at 561, the one k-point (¼, ¼, ¼) and 0.01 eV of Gaussian smearing. The meta-GGA r²SCAN and the screened hybrid HSE06 each relaxed all the atoms, at a fixed lattice. Each cell is a periodic stack of 200 to 350 atoms or so, and a charge's images are corrected for in a model of layered dielectrics. Each charge has the lowest form that a search found near that site with the charge kept at the defect. Where a level lies outside the stack's gap, one of its charges is only metastable, and may lie several eV over a form that gives its carrier to the bands. A layer's band edges are calculated apart, in the same functional on a k-mesh, and lined up by the potential at its inner atoms. They are the bulk material's, and lack a thin layer's confinement, though a monolayer's are those of the lone sheet. A crystal's have r²SCAN's shift from spin–orbit coupling, which nothing else has, and a glass's lie in the tails of its bands. Against 10 measured levels of dangling bonds at Si and SiC under SiO₂, HSE06 was 0.58 eV off on average (28% of the gap). That failed our check, as it did no better between like cases than predicting no change. On Si its +1/0 levels were on average 0.31 eV too low (28%), and its 0/−1 levels 0.13 eV too high (12%). On SiC those of a C adatom over a second-layer C, which may not be the measured centre, were 2.01 eV too high (62%). Against 46 measured levels of main-group defects in bulk crystals, placed in the middle of such stacks' channels, HSE06 gave a value for 43, and was 0.13 eV off on average (7% of the gap). That missed our marks, but beat predicting no change between like cases. Against 24 measured levels of transition metals placed likewise, HSE06 was 0.18 eV off on average (13% of the gap). That passed our check. Against 9 measured levels in insulators, which are less surely assigned, HSE06 gave a value for 7, and was 0.54 eV off on average (8% of the insulator's calculated gap), mostly too low. That missed our marks, but beat predicting no change between like cases. Against 36 measured valence offsets at insulators, HSE06 was 0.73 eV off on average (36% of their size), mostly too low. That missed our marks, but beat predicting no change between like cases. HSE06's isotropic hyperfine couplings were a median of 22% from 9 measured ones. That missed our marks, but beat predicting no change between like cases. On SiO₂ on Si(001) (model 3): The disorder of so small a cell leaves a built-in field of about 0.5 V/nm in the film, in HSE06, which shifts its levels with depth."}, {"for": ["25%: a dangling bond on Si, backed by two Si and one O, 0.8 Å into the Si₀.₇₅Ge₀.₂₅ from interface 2, strained Si₀.₇₅Ge₀.₂₅(001) under SiO₂ (at H111), from the valence edge of Si₀.₇₅Ge₀.₂₅"], "about": "Plane-wave PAW DFT, with waves that fade out about a cutoff of 510 eV and end at 561, the one k-point (¼, ¼, ¼) and 0.01 eV of Gaussian smearing. The meta-GGA r²SCAN and the screened hybrid HSE06 each relaxed all the atoms, at a fixed lattice. Each cell is a periodic stack of 200 to 350 atoms or so, and a charge's images are corrected for in a model of layered dielectrics. Each charge has the lowest form that a search found near that site with the charge kept at the defect. Where a level lies outside the stack's gap, one of its charges is only metastable, and may lie several eV over a form that gives its carrier to the bands. A layer's band edges are calculated apart, in the same functional on a k-mesh, and lined up by the potential at its inner atoms. They are the bulk material's, and lack a thin layer's confinement, though a monolayer's are those of the lone sheet. A crystal's have r²SCAN's shift from spin–orbit coupling, which nothing else has, and a glass's lie in the tails of its bands. Against 10 measured levels of dangling bonds at Si and SiC under SiO₂, HSE06 was 0.58 eV off on average (28% of the gap). That failed our check, as it did no better between like cases than predicting no change. On Si its +1/0 levels were on average 0.31 eV too low (28%), and its 0/−1 levels 0.13 eV too high (12%). On SiC those of a C adatom over a second-layer C, which may not be the measured centre, were 2.01 eV too high (62%). Against 46 measured levels of main-group defects in bulk crystals, placed in the middle of such stacks' channels, HSE06 gave a value for 43, and was 0.13 eV off on average (7% of the gap). That missed our marks, but beat predicting no change between like cases. Against 24 measured levels of transition metals placed likewise, HSE06 was 0.18 eV off on average (13% of the gap). That passed our check. Against 9 measured levels in insulators, which are less surely assigned, HSE06 gave a value for 7, and was 0.54 eV off on average (8% of the insulator's calculated gap), mostly too low. That missed our marks, but beat predicting no change between like cases. Against 36 measured valence offsets at insulators, HSE06 was 0.73 eV off on average (36% of their size), mostly too low. That missed our marks, but beat predicting no change between like cases. HSE06's isotropic hyperfine couplings were a median of 22% from 9 measured ones. That missed our marks, but beat predicting no change between like cases. On SiO₂ on strained Si₀.₇₅Ge₀.₂₅(001): The disorder of so small a cell leaves a built-in field of about 0.5 V/nm in the film, in HSE06, which shifts its levels with depth. The alloy's order has two planes of pure Si and two of half Ge in turn, which a trend with depth will follow. The three planes beside interface 2 have no Ge."}, {"for": ["50%: a dangling bond on Si, backed by one Ge, one O and one Si, 0.7 Å into the Si₀.₅Ge₀.₅ from interface 2, strained Si₀.₅Ge₀.₅(001) under SiO₂ (at H111), from the valence edge of Si₀.₅Ge₀.₅"], "about": "Plane-wave PAW DFT, with waves that fade out about a cutoff of 510 eV and end at 561, the one k-point (¼, ¼, ¼) and 0.01 eV of Gaussian smearing. The meta-GGA r²SCAN and the screened hybrid HSE06 each relaxed all the atoms, at a fixed lattice. Each cell is a periodic stack of 200 to 350 atoms or so, and a charge's images are corrected for in a model of layered dielectrics. Each charge has the lowest form that a search found near that site with the charge kept at the defect. Where a level lies outside the stack's gap, one of its charges is only metastable, and may lie several eV over a form that gives its carrier to the bands. A layer's band edges are calculated apart, in the same functional on a k-mesh, and lined up by the potential at its inner atoms. They are the bulk material's, and lack a thin layer's confinement, though a monolayer's are those of the lone sheet. A crystal's have r²SCAN's shift from spin–orbit coupling, which nothing else has, and a glass's lie in the tails of its bands. Against 10 measured levels of dangling bonds at Si and SiC under SiO₂, HSE06 was 0.58 eV off on average (28% of the gap). That failed our check, as it did no better between like cases than predicting no change. On Si its +1/0 levels were on average 0.31 eV too low (28%), and its 0/−1 levels 0.13 eV too high (12%). On SiC those of a C adatom over a second-layer C, which may not be the measured centre, were 2.01 eV too high (62%). Against 46 measured levels of main-group defects in bulk crystals, placed in the middle of such stacks' channels, HSE06 gave a value for 43, and was 0.13 eV off on average (7% of the gap). That missed our marks, but beat predicting no change between like cases. Against 24 measured levels of transition metals placed likewise, HSE06 was 0.18 eV off on average (13% of the gap). That passed our check. Against 9 measured levels in insulators, which are less surely assigned, HSE06 gave a value for 7, and was 0.54 eV off on average (8% of the insulator's calculated gap), mostly too low. That missed our marks, but beat predicting no change between like cases. Against 36 measured valence offsets at insulators, HSE06 was 0.73 eV off on average (36% of their size), mostly too low. That missed our marks, but beat predicting no change between like cases. HSE06's isotropic hyperfine couplings were a median of 22% from 9 measured ones. That missed our marks, but beat predicting no change between like cases. On SiO₂ on strained Si₀.₅Ge₀.₅(001): The disorder of so small a cell leaves a built-in field of about 0.5 V/nm in the film, in HSE06, which shifts its levels with depth."}], "members": [{"member": "0%: a dangling bond on Si, backed by two Si and one O, 0.8 Å into the Si from interface 2, Si(001) under SiO₂ (at H111), from the valence edge of Si", "HSE06": 1.07, "HISS": 1.14, "r²SCAN": 1.03}, {"member": "25%: a dangling bond on Si, backed by two Si and one O, 0.8 Å into the Si₀.₇₅Ge₀.₂₅ from interface 2, strained Si₀.₇₅Ge₀.₂₅(001) under SiO₂ (at H111), from the valence edge of Si₀.₇₅Ge₀.₂₅", "HSE06": 1.06, "HISS": 1.13, "r²SCAN": 1.03}, {"member": "50%: a dangling bond on Si, backed by one Ge, one O and one Si, 0.7 Å into the Si₀.₅Ge₀.₅ from interface 2, strained Si₀.₅Ge₀.₅(001) under SiO₂ (at H111), from the valence edge of Si₀.₅Ge₀.₅", "HSE06": 1.05, "HISS": 1.12, "r²SCAN": 1.01}], "agreement": {"margin": 0.05, "all methods": {"on_each_member's_sign": {"agree": 3, "disagree": 0}, "on_each_pair's_order": {"agree": 0, "disagree": 0, "too_close_to_tell": 3}}, "HISS against HSE06": {"on_each_member's_sign": {"agree": 3, "disagree": 0}, "on_each_pair's_order": {"agree": 0, "disagree": 0, "too_close_to_tell": 3}, "mean_difference": 0.07, "mean_absolute_difference_as_percent_of_the_mean_size": 6.6, "mean_absolute_difference_in_changes_between_members_as_percent_of_their_mean_size": null}, "r²SCAN against HSE06": {"on_each_member's_sign": {"agree": 3, "disagree": 0}, "on_each_pair's_order": {"agree": 0, "disagree": 0, "too_close_to_tell": 3}, "mean_difference": -0.0367, "mean_absolute_difference_as_percent_of_the_mean_size": 3.5, "mean_absolute_difference_in_changes_between_members_as_percent_of_their_mean_size": null}}}, {"quantity": "the formation energy of charge −1, in eV, from the site with its H, with atoms exchanged with their elements and the Fermi level at the valence edge that each member names", "methods_and_checks": [{"for": ["0%: a dangling bond on Si, backed by two Si and one O, 0.8 Å into the Si from interface 2, Si(001) under SiO₂ (at H111), from the valence edge of Si"], "about": "Plane-wave PAW DFT, with waves that fade out about a cutoff of 510 eV and end at 561, the one k-point (¼, ¼, ¼) and 0.01 eV of Gaussian smearing. The meta-GGA r²SCAN and the screened hybrid HSE06 each relaxed all the atoms, at a fixed lattice. Each cell is a periodic stack of 200 to 350 atoms or so, and a charge's images are corrected for in a model of layered dielectrics. Each charge has the lowest form that a search found near that site with the charge kept at the defect. Where a level lies outside the stack's gap, one of its charges is only metastable, and may lie several eV over a form that gives its carrier to the bands. A layer's band edges are calculated apart, in the same functional on a k-mesh, and lined up by the potential at its inner atoms. They are the bulk material's, and lack a thin layer's confinement, though a monolayer's are those of the lone sheet. A crystal's have r²SCAN's shift from spin–orbit coupling, which nothing else has, and a glass's lie in the tails of its bands. Against 10 measured levels of dangling bonds at Si and SiC under SiO₂, HSE06 was 0.58 eV off on average (28% of the gap). That failed our check, as it did no better between like cases than predicting no change. On Si its +1/0 levels were on average 0.31 eV too low (28%), and its 0/−1 levels 0.13 eV too high (12%). On SiC those of a C adatom over a second-layer C, which may not be the measured centre, were 2.01 eV too high (62%). Against 46 measured levels of main-group defects in bulk crystals, placed in the middle of such stacks' channels, HSE06 gave a value for 43, and was 0.13 eV off on average (7% of the gap). That missed our marks, but beat predicting no change between like cases. Against 24 measured levels of transition metals placed likewise, HSE06 was 0.18 eV off on average (13% of the gap). That passed our check. Against 9 measured levels in insulators, which are less surely assigned, HSE06 gave a value for 7, and was 0.54 eV off on average (8% of the insulator's calculated gap), mostly too low. That missed our marks, but beat predicting no change between like cases. Against 36 measured valence offsets at insulators, HSE06 was 0.73 eV off on average (36% of their size), mostly too low. That missed our marks, but beat predicting no change between like cases. HSE06's isotropic hyperfine couplings were a median of 22% from 9 measured ones. That missed our marks, but beat predicting no change between like cases. On SiO₂ on Si(001) (model 3): The disorder of so small a cell leaves a built-in field of about 0.5 V/nm in the film, in HSE06, which shifts its levels with depth."}, {"for": ["25%: a dangling bond on Si, backed by two Si and one O, 0.8 Å into the Si₀.₇₅Ge₀.₂₅ from interface 2, strained Si₀.₇₅Ge₀.₂₅(001) under SiO₂ (at H111), from the valence edge of Si₀.₇₅Ge₀.₂₅"], "about": "Plane-wave PAW DFT, with waves that fade out about a cutoff of 510 eV and end at 561, the one k-point (¼, ¼, ¼) and 0.01 eV of Gaussian smearing. The meta-GGA r²SCAN and the screened hybrid HSE06 each relaxed all the atoms, at a fixed lattice. Each cell is a periodic stack of 200 to 350 atoms or so, and a charge's images are corrected for in a model of layered dielectrics. Each charge has the lowest form that a search found near that site with the charge kept at the defect. Where a level lies outside the stack's gap, one of its charges is only metastable, and may lie several eV over a form that gives its carrier to the bands. A layer's band edges are calculated apart, in the same functional on a k-mesh, and lined up by the potential at its inner atoms. They are the bulk material's, and lack a thin layer's confinement, though a monolayer's are those of the lone sheet. A crystal's have r²SCAN's shift from spin–orbit coupling, which nothing else has, and a glass's lie in the tails of its bands. Against 10 measured levels of dangling bonds at Si and SiC under SiO₂, HSE06 was 0.58 eV off on average (28% of the gap). That failed our check, as it did no better between like cases than predicting no change. On Si its +1/0 levels were on average 0.31 eV too low (28%), and its 0/−1 levels 0.13 eV too high (12%). On SiC those of a C adatom over a second-layer C, which may not be the measured centre, were 2.01 eV too high (62%). Against 46 measured levels of main-group defects in bulk crystals, placed in the middle of such stacks' channels, HSE06 gave a value for 43, and was 0.13 eV off on average (7% of the gap). That missed our marks, but beat predicting no change between like cases. Against 24 measured levels of transition metals placed likewise, HSE06 was 0.18 eV off on average (13% of the gap). That passed our check. Against 9 measured levels in insulators, which are less surely assigned, HSE06 gave a value for 7, and was 0.54 eV off on average (8% of the insulator's calculated gap), mostly too low. That missed our marks, but beat predicting no change between like cases. Against 36 measured valence offsets at insulators, HSE06 was 0.73 eV off on average (36% of their size), mostly too low. That missed our marks, but beat predicting no change between like cases. HSE06's isotropic hyperfine couplings were a median of 22% from 9 measured ones. That missed our marks, but beat predicting no change between like cases. On SiO₂ on strained Si₀.₇₅Ge₀.₂₅(001): The disorder of so small a cell leaves a built-in field of about 0.5 V/nm in the film, in HSE06, which shifts its levels with depth. The alloy's order has two planes of pure Si and two of half Ge in turn, which a trend with depth will follow. The three planes beside interface 2 have no Ge."}, {"for": ["50%: a dangling bond on Si, backed by one Ge, one O and one Si, 0.7 Å into the Si₀.₅Ge₀.₅ from interface 2, strained Si₀.₅Ge₀.₅(001) under SiO₂ (at H111), from the valence edge of Si₀.₅Ge₀.₅"], "about": "Plane-wave PAW DFT, with waves that fade out about a cutoff of 510 eV and end at 561, the one k-point (¼, ¼, ¼) and 0.01 eV of Gaussian smearing. The meta-GGA r²SCAN and the screened hybrid HSE06 each relaxed all the atoms, at a fixed lattice. Each cell is a periodic stack of 200 to 350 atoms or so, and a charge's images are corrected for in a model of layered dielectrics. Each charge has the lowest form that a search found near that site with the charge kept at the defect. Where a level lies outside the stack's gap, one of its charges is only metastable, and may lie several eV over a form that gives its carrier to the bands. A layer's band edges are calculated apart, in the same functional on a k-mesh, and lined up by the potential at its inner atoms. They are the bulk material's, and lack a thin layer's confinement, though a monolayer's are those of the lone sheet. A crystal's have r²SCAN's shift from spin–orbit coupling, which nothing else has, and a glass's lie in the tails of its bands. Against 10 measured levels of dangling bonds at Si and SiC under SiO₂, HSE06 was 0.58 eV off on average (28% of the gap). That failed our check, as it did no better between like cases than predicting no change. On Si its +1/0 levels were on average 0.31 eV too low (28%), and its 0/−1 levels 0.13 eV too high (12%). On SiC those of a C adatom over a second-layer C, which may not be the measured centre, were 2.01 eV too high (62%). Against 46 measured levels of main-group defects in bulk crystals, placed in the middle of such stacks' channels, HSE06 gave a value for 43, and was 0.13 eV off on average (7% of the gap). That missed our marks, but beat predicting no change between like cases. Against 24 measured levels of transition metals placed likewise, HSE06 was 0.18 eV off on average (13% of the gap). That passed our check. Against 9 measured levels in insulators, which are less surely assigned, HSE06 gave a value for 7, and was 0.54 eV off on average (8% of the insulator's calculated gap), mostly too low. That missed our marks, but beat predicting no change between like cases. Against 36 measured valence offsets at insulators, HSE06 was 0.73 eV off on average (36% of their size), mostly too low. That missed our marks, but beat predicting no change between like cases. HSE06's isotropic hyperfine couplings were a median of 22% from 9 measured ones. That missed our marks, but beat predicting no change between like cases. On SiO₂ on strained Si₀.₅Ge₀.₅(001): The disorder of so small a cell leaves a built-in field of about 0.5 V/nm in the film, in HSE06, which shifts its levels with depth."}], "members": [{"member": "0%: a dangling bond on Si, backed by two Si and one O, 0.8 Å into the Si from interface 2, Si(001) under SiO₂ (at H111), from the valence edge of Si", "HSE06": 2.36, "HISS": 2.86, "r²SCAN": 2.15}, {"member": "25%: a dangling bond on Si, backed by two Si and one O, 0.8 Å into the Si₀.₇₅Ge₀.₂₅ from interface 2, strained Si₀.₇₅Ge₀.₂₅(001) under SiO₂ (at H111), from the valence edge of Si₀.₇₅Ge₀.₂₅", "HSE06": 2.12, "HISS": 2.59, "r²SCAN": 1.93}, {"member": "50%: a dangling bond on Si, backed by one Ge, one O and one Si, 0.7 Å into the Si₀.₅Ge₀.₅ from interface 2, strained Si₀.₅Ge₀.₅(001) under SiO₂ (at H111), from the valence edge of Si₀.₅Ge₀.₅", "HSE06": 1.91, "HISS": 2.34, "r²SCAN": 1.65}], "agreement": {"margin": 0.05, "all methods": {"on_each_member's_sign": {"agree": 3, "disagree": 0}, "on_each_pair's_order": {"agree": 3, "disagree": 0}}, "HISS against HSE06": {"on_each_member's_sign": {"agree": 3, "disagree": 0}, "on_each_pair's_order": {"agree": 3, "disagree": 0}, "mean_difference": 0.467, "mean_absolute_difference_as_percent_of_the_mean_size": 21.9, "mean_absolute_difference_in_changes_between_members_as_percent_of_their_mean_size": 15.6}, "r²SCAN against HSE06": {"on_each_member's_sign": {"agree": 3, "disagree": 0}, "on_each_pair's_order": {"agree": 3, "disagree": 0}, "mean_difference": -0.22, "mean_absolute_difference_as_percent_of_the_mean_size": 10.3, "mean_absolute_difference_in_changes_between_members_as_percent_of_their_mean_size": 15.6}}}]}